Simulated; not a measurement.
{"formula": "MgRhF6", "space_group": "C2/m", "property": "electric field gradients and quadrupole couplings", "method": {"name": "r²SCAN+rVV10", "program": "dft", "known_error": "In our tests on 74 crystals, none a known magnet or with a U, 83 quadrupole couplings lay typically 10% from the measured ones, but small ones can be far off, and in four salts with nearly degenerate d orbitals Fe's Mössbauer splittings were mostly 1.6 to 3 times too large."}, "notes": ["The gradients are for atoms at rest. Vzz is the tensor's principal value of largest size. A coupling is the size of eQVzz/h, for the isotope's tabulated quadrupole moment Q (Stone, IAEA, INDC(NDS)-0833, 2021). A site's number counts its element's sites in the structure's order.", "The remaining notes are on the crystal's structure and ground state.", "Without a U, the gap in r²SCAN+rVV10 of a compound with moments on an open d shell can be several times too narrow.", "r²SCAN+rVV10 can choose the wrong magnetic order, or give one to a crystal that really has none."], "caution": "The crystal's structure or ground state is in some doubt; see the notes after the results.", "values": {"sites": {"Mg": {"Vzz_1e21_V_per_m2": -1.37, "asymmetry": 0.48, "Vzz_axis": "at 89° to its shortest bond (to F)", "isotope": "25Mg", "quadrupole_coupling_size_MHz": 6.59, "highest_NQR_line_MHz": 1.9}, "Rh": {"Vzz_1e21_V_per_m2": -23.9, "asymmetry": 0.03}, "F1": {"Vzz_1e21_V_per_m2": 17.8, "asymmetry": 0.38}, "F2": {"Vzz_1e21_V_per_m2": 17.3, "asymmetry": 0.29}}}, "structure": {"cell": {"a": 4.914, "b": 8.176, "c": 4.915, "beta": 103.54}, "sites": [["Mg", "2a", 0, 0, 0], ["Rh", "2d", 0, 0.5, 0.5], ["F", "4i", 0.2491, 0, 0.7386], ["F", "8j", 0.2378, 0.3476, 0.7469]], "relaxed_in": "r²SCAN+rVV10", "starting_structure": "a calculated one from the Alexandria database"}, "ground_state": {"method": "r²SCAN+rVV10", "program": "dft", "energy_above_hull_meV_per_atom": 47, "magnetic_order": "ferromagnetic", "kind_of_order_is_decided_in_this_method": false}, "notes_on_the_results": {"notes": ["The gradients are those of the magnetic state, whose order, uneven filling of the orbitals or slight distortion can give a site a gradient or an asymmetry that the structure's symmetry forbids. Where it makes a site's atoms differ, the largest is given. Vzz runs from +15.6 to +17.3 at F2. An NQR line leaves out the hyperfine field of that order, which would split it.", "The remaining notes are on the crystal's structure and ground state.", "The crystal lies 47 meV per atom above another structure of this formula, one from the Materials Project in space group R-3.", "The magnetic order is undecided, since an order that lay near or below parallel spins in rougher runs has no final run on this structure.", "A distortion to a lower symmetry strains the crystal by up to 0.8% and shifts atoms by up to 0.01 Å, which is averaged out in the structure that is given.", "The ground state leaves out spin–orbit coupling, which is strong on Rh, and can change or remove the moments, and with them the order and any gap."]}, "run_times": {"this_property": ["r²SCAN+rVV10 single point with electric field gradients (16 atoms, 240 k-points, spin-polarised): 48 s on 16 vCPUs (AMD EPYC)."]}}